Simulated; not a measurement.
{"formula": "ScMn6Al6", "space_group": "Imm2", "property": "magnetic moments under pressure", "method": {"name": "r²SCAN, from cells of slightly less and more volume with the shape and atoms relaxed, at 0 K", "program": "dft", "known_error": "In our tests of r²SCAN on three strongly magnetic metals, the net moment's fall with pressure was within 12% of the measured one in two of them, but three times too small in YFe₂, and in 29 crystals whose d ln m/d ln V was 1 or more, another meta-GGA found no magnetic order in half, and typically differed by a factor of two in the rest."}, "notes": ["r²SCAN can give V, Cr or Mn moments that are too large, or that the real metal lacks, and may then make it far too soft. In one test, on ten metals in which a third or more of the atoms were of those elements and had at least 1 μB, three bulk moduli were 24 to 43% below the measured ones, and the rest within 18%.", "The remaining notes are on the crystal's structure and ground state.", "r²SCAN can give a metal moments that are too large, or that the real one lacks, and can choose the wrong order.", "r²SCAN's large moments on Mn made several metals' volumes over 5% too large in our tests."], "values": {"log_moment_slope_with_log_volume": 1.12, "hydrostatic_bulk_modulus_GPa": 90.9}, "structure": {"cell": {"a": 8.653, "b": 8.92, "c": 5.079}, "sites": [["Sc", "2a", 0, 0, 0], ["Mn", "4c", 0.2384, 0, 0.4875], ["Mn", "8e", 0.2491, 0.2548, 0.7582], ["Al", "4c", 0.3388, 0, 0.9716], ["Al", "4d", 0, 0.1824, 0.5105], ["Al", "4d", 0, 0.3477, 0.0245]], "relaxed_in": "r²SCAN", "starting_structure": "a calculated one from the Alexandria database"}, "ground_state": {"method": "r²SCAN", "program": "dft", "energy_above_hull_meV_per_atom": 51, "magnetic_order": "antiferromagnetic"}, "notes_on_the_results": {"notes": ["With 2% less and more volume (steps of 0.02 in ln V), and the shape and atoms relaxed, in the same magnetic order, the pressure changes by +1.90 and −1.73 GPa, which is a bulk modulus of 90.9 GPa. Each 1% of volume changes a by 0.29%, b by 0.32% and c by 0.39%.", "The integral of the spin density's size, which is 1.62 μB per atom, changes by −2.28% when squeezed and by +2.20% when stretched, so d ln m/d ln V is 1.12.", "The remaining notes are on the crystal's structure and ground state.", "The crystal's relaxation began in space group Immm with 13 atoms in the primitive cell, and didn't keep that symmetry."]}, "run_times": {"this_property": ["r²SCAN relaxation in a fixed cell, 6 runs (26 atoms, 224 k-points, spin-polarised): from 46 s (2 steps) to 3.0 min (5 steps) on 16 vCPUs, summing to 11 min."]}}